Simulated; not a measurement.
{"formula": "PdZn3", "space_group": "I4/mmm", "property": "Bader charges", "method": {"name": "r²SCAN, with Bader's analysis of the density", "program": "our DFT code", "known_error": "In our tests on over 100 crystals, our DFT code's and VASP's mean charges of an element differed by 0.01 e in the median, and by about 0.3 e at most, in perchlorates, where our DFT code's match a calculation with all the electrons."}, "notes": ["A Bader charge is not an oxidation state: in a salt it's usually smaller, and in an alloy it also counts how the atoms share the space.", "Our own script averages the atoms' charges, and gives any maximum of the density on a bond between two like atoms of a non-metal or metalloid to those atoms.", "Electrons between the atoms, as in an electride, count as an atom's unless the density has a maximum there."], "caution": "The crystal's structure or ground state is in some doubt; see the notes after the results.", "values": {"mean_charges_e": {"Pd": -0.66, "Zn": 0.22}, "mean_basin_volumes_Å3": {"Pd": 17.6, "Zn": 12.6}}, "structure": {"cell": {"a": 3.8, "c": 15.356}, "sites": [["Pd", "4e", 0, 0, 0.1235], ["Zn", "4c", 0, 0.5, 0], ["Zn", "4d", 0, 0.5, 0.25], ["Zn", "4e", 0, 0, 0.3746]], "relaxed_in": "r²SCAN", "starting_structure": "a calculated one from the Alexandria database"}, "ground_state": {"method": "r²SCAN", "program": "our DFT code", "energy_above_hull_meV_per_atom": 19, "magnetic_order": "none"}, "notes_on_the_results": {"notes": ["The remaining notes are on the crystal's structure and ground state.", "The crystal lies 19 meV per atom above another structure of this formula, one from the Materials Project in space group I4/mmm too but with its atoms arranged differently."]}, "run_times": {"this_property": ["Our DFT code, r²SCAN single point with Bader charges (8 atoms, 800 k-points): 21 s on 4 vCPUs (AMD EPYC)."]}}